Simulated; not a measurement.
{"formula": "Ra2Mn(OH)6", "space_group": "P2_1/c", "property": "effective masses", "method": {"name": "r²SCAN+U without spin–orbit coupling or phonons, as the bare bands' conductivity masses, averaged over each edge's carriers at 300 K", "program": "The DFT code and BoltzTraP2 26.3.1"}, "notes": ["A carrier's mass is the harmonic mean over directions.", "The distance to the next band is the least at one k-point, among the states within 0.1 eV of the edge.", "The moments are held in their order, which a real crystal may have lost at 300 K. Another order, even of nearly the same energy, can halve or double a heavy mass.", "These masses can depend strongly on the U, and with the same U two codes differed by a quarter in one of our tests. Real carriers in such a crystal may hop as small polarons, which are left out.", "Coordinates of k are in the reciprocal axes of the conventional cell.", "The remaining notes are on the crystal's structure and ground state.", "Nearly all the compounds of Ra from which the hull is built are copies of like elements' compounds, so a missing competing phase is likelier than usual.", "In our tests on oxides of divalent Mn or Ni, the gap in r²SCAN with a U was mostly too narrow, by up to 1.8 eV.", "r²SCAN+U can choose the wrong magnetic order, or give one to a crystal that really has none."], "caution": "Some of these results are doubtful; see the notes after them.", "structure": {"cell": {"a": 6.156, "b": 6.434, "c": 10.659, "beta": 124.73}, "sites": [["Ra", "4e", 0.2645, 0.0533, 0.7468], ["Mn", "2a", 0, 0, 0], ["O", "4e", 0.1766, 0.0136, 0.2459], ["O", "4e", 0.2227, 0.7264, 0.0309], ["O", "4e", 0.3463, 0.2178, 0.0407], ["H", "4e", 0.2817, 0.1672, 0.4697], ["H", "4e", 0.32, 0.7158, 0.9852], ["H", "4e", 0.328, 0.5723, 0.8152]], "relaxed_in": "r²SCAN+U (U = 1.7 eV on Mn)", "starting_structure": "a guess, made by putting other elements into another crystal's structure, with its cell estimated from like compounds, by learned potentials and a fit to DFT's volumes"}, "values": {"electron_mass_mₑ": 0.38, "electron_masses_by_direction_mₑ": {"along b": 0.37, "at 5° from a": 0.38, "at 5° from the normal to the ab plane": 0.39}, "electron_density_of_states_mass_mₑ": 0.37, "effective_density_of_conduction_states_at_300_K_per_cm3": 5.7e+18, "conduction_bottom_at": "Γ", "distance_to_the_next_conduction_band_of_its_spin_eV": 1.72, "hole_mass_mₑ": 20, "hole_masses_by_direction_mₑ": {"along b": 9.5, "at 8° from the normal to the ab plane": 38, "at 8° from a": 47}, "hole_density_of_states_mass_mₑ": 12, "effective_density_of_valence_states_at_300_K_per_cm3": 1e+21, "valence_top_at": "zone-boundary point k = (0, 0, 0.5)", "distance_to_the_next_valence_band_of_its_spin_eV": 0.58}, "ground_state": {"method": "r²SCAN+U", "program": "dft", "energy_above_hull_meV_per_atom": 0, "magnetic_order": "antiferromagnetic"}, "notes_on_the_results": {"on_the_method": {"known_error": "We have no test on magnets or on bands as narrow as its holes', whose masses depend strongly on the functional and the U, and whose real carriers often hop as small polarons."}}, "run_times": {"this_property": ["r²SCAN+U single point with band energies, 6 runs (30 atoms, 120 k-points, spin-polarised): from 41 s (bands at 20 k-points) to 10 min (bands at 320 k-points) on 16 vCPUs, summing to 19 min.", "BoltzTraP2, band interpolation and Boltzmann transport (30 atoms, 4 bands, 505 irreducible k-points): 23 s on 4 vCPUs (Intel Xeon).", "Together these used 5.2 vCPU-hours."]}}